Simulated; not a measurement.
{"formula": "UAm2N4", "space_group": "Pbam", "property": "magnetic ground state among collinear orders", "method": {"name": "r²SCAN", "program": "dft", "known_error": "On compounds of Ce, Yb and the actinides in our tests, it told rightly whether a magnet has a net moment or is an antiferromagnet in 29 of 41, and gave moments to 30 of 43 that have no magnetic order."}, "notes": ["The moments are spins alone, and a site's is that within a sphere whose radius is about 0.4 of its atom's shortest bond.", "A label such as N1 counts that element's sites, in the structure's order.", "The values with spin–orbit coupling rest on a further run, with no atom moved and the spins started along c. All the others leave it out.", "The polarisation is averaged over about 0.1 eV.", "Nearly all the compounds of Am from which the hull is built are copies of like elements' compounds, so a missing competing phase is likelier than usual.", "The moments on americium are the spins alone, without the orbital moment. In trivalent americium, the usual kind, the orbital moment cancels the spin, so americium may really have no moment.", "The fillings of the 5f orbitals in these states weren't compared, so some of the difference between them may not be a coupling of the spins.", "r²SCAN can give a metal moments that are too large, or that the real one lacks, and can choose the wrong order."], "caution": "Some of these results are doubtful; see the notes after them.", "structure": {"cell": {"a": 5.862, "b": 9.988, "c": 3.549}, "sites": [["U", "2a", 0, 0, 0], ["Am", "4h", 0.0575, 0.3242, 0.5], ["N", "4g", 0.1484, 0.8091, 0], ["N", "4h", 0.2288, 0.0397, 0.5]], "relaxed_in": "r²SCAN", "starting_structure": "a guess, made by putting other elements into another crystal's structure, with its cell estimated from like compounds, by learned potentials and a fit to DFT's volumes"}, "values": {"magnetic_order": "ferromagnetic", "kind_of_order_is_decided_in_this_method": true, "net_moment_μB_per_formula_unit": 12.0, "magnetisation_T": 1.35, "site_moments_μB": {"U": 0.2, "Am": 5.44, "N1": -0.19, "N2": -0.15}, "spin_polarisation_at_fermi_level_percent": 100, "whole_band_gap_of_the_insulating_spin_eV": 1.74, "with_spin_orbit": {"sizes_of_spin_moments_μB": {"U": 0.19, "Am": 5.21, "N": 0.14}, "net_spin_moment_μB_per_formula_unit": 11.64}, "without_it_on_the_same_k_points": {"sizes_of_spin_moments_μB": {"U": 0.2, "Am": 5.44, "N": 0.17}, "net_spin_moment_μB_per_formula_unit": 12.0}, "list_of_orders": [{"order": "parallel spins", "energy_meV_per_magnetic_atom": 0}, {"order": "spins opposed in none of the Am–Am pairs at 3.28 Å, half at 3.55 Å, none at 3.58 Å, half at 4.84 Å and none at 5.48 Å", "energy_meV_per_magnetic_atom": 29}, {"order": "spins opposed in none of the Am–Am pairs at 3.28 Å, none at 3.55 Å, all at 3.58 Å, none at 4.84 Å and all at 5.48 Å", "energy_meV_per_magnetic_atom": 49}, {"order": "spins opposed in none of the Am–Am pairs at 3.28 Å, all at 3.55 Å, none at 3.58 Å, all at 4.84 Å and none at 5.48 Å", "energy_meV_per_magnetic_atom": 51}, {"order": "spins opposed in none of the Am–Am pairs at 3.28 Å, all at 3.55 Å, all at 3.58 Å, all at 4.84 Å and all at 5.48 Å", "energy_meV_per_magnetic_atom": 79}]}, "ground_state": {"method": "r²SCAN", "program": "dft", "energy_above_hull_meV_per_atom": 0}, "notes_on_the_results": {"notes": ["By their coarse meshes of k-points, the list's energies can be several meV off.", "A partly filled 5f shell has several states in r²SCAN, and a calculation can end in one that is up to 0.1 eV per atom above the lowest, with another gap and another ranking of the magnetic orders. In our tests, r²SCAN's volumes for metals with moments on americium ran from 4 to 15% too large. In our tests against measurement, r²SCAN bound trivalent americium too weakly, by about 0.8 eV for each Am atom, and tetravalent by 0.4. So it can make americium divalent where it really isn't. In our tests against measurement, r²SCAN bound U₂N₃ too strongly, by 0.12 to 0.15 eV per atom, though it had UN's formation energy right.", "The pairs that N bridges at over 140° are Am–N–Am at 4.84 Å (150°) and 5.48 Å (169°).", "This is the lowest state found from 13 collinear starts. The list's distances and energies, per Am, are from rougher runs with fewer k-points, on the structure relaxed from parallel spins. With the two compared states relaxed and with the full k-points, the best other state of short period (spins opposed in none of the pairs at 3.28 Å, none at 3.55 Å, all at 3.58 Å, none at 4.84 Å and all at 5.48 Å) lies 43 meV per Am higher. An order that turns over less often, as with two layers up and two down, or unevenly, as with one spin in four, lies closer to parallel spins, at +22 meV per Am with the full k-points, but isn't counted as the best other state. The list leaves out further states, from +54 up.", "It is a half-metal, with its gap in the minority spin. DFT can miss strong correlation in the 5f bands of uranium and americium, so the real states at the Fermi level may be quite different."]}}